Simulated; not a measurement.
{"formula": "NiPt3", "space_group": "Pmmn", "property": "orbital make-up of the electronic states", "method": {"name": "r²SCAN, with Löwdin's projections of the states", "program": "our DFT code", "known_error": "In our tests on 61 crystals, our DFT code and VASP agreed within 0.05 eV on a centre and 1 point on a share nine times in ten, but another choice of orbitals often changes a share by 10 to 60% of itself, and typically moves a centre by 0.1 eV, or by 0.3 for an early metal's d and 0.7 for a metal's p."}, "notes": ["Our DFT code projects the states on free atoms' orbitals, made orthogonal by Löwdin's method, and our own script averages over energy, so counts and shares are approximate.", "A shell's centre is the mean energy of the middle 80% of its filled states, over all its element's atoms, and its marks are the means around their 10% and 90% points. Its count includes its share of the bonds, so a formally empty shell has one too.", "Energies are from the Fermi level, and states are counted down to −12 eV. A shell may have gaps between its marks, so its centre is a mean and needn't be a level. Weight in a distant band can pull a mark far out, and the centre too.", "Densities of states are of both spins, and are converged to about 5%, except beside narrow peaks and in dips. Those at the Fermi level are averaged over about 0.1 eV, so beside a steep edge they take in its tail.", "The rest of the states lies in shells that aren't named, such as most elements' outer s, or in no orbital, as between the atoms. Most metals' empty p shells aren't projected on, so their neighbours' counts and shares take in part of that weight.", "These states are calculated without spin–orbit coupling, which would split Pt 5d.", "The remaining notes are on the crystal's structure and ground state.", "r²SCAN can give a metal moments that are too large, or that the real one lacks, and can choose the wrong order."], "values": {"filled_shells": {"Ni 3d": {"electrons_per_atom": 8.7, "centre_eV": -2.04, "lower_mark_eV": -4.2, "upper_mark_eV": -0.5}, "Pt 5d": {"electrons_per_atom": 9.0, "centre_eV": -3.51, "lower_mark_eV": -6.1, "upper_mark_eV": -0.7}}, "states_at_the_fermi_level_per_eV_per_atom": 1.15, "mean_states_per_eV_per_atom_in_ranges_from_the_fermi_level": {"−1.5 to 0 eV": 1.49, "−0.3 to 0 eV": 1.41, "0 to 0.3 eV": 1.09, "0 to 1.5 eV": 0.62}, "shares_at_the_fermi_level_percent": {"Pt 5d": 66, "Ni 3d": 27, "the rest": 7}, "states_at_the_fermi_level_per_eV_per_atom_of_its_element": {"Ni 3d": 1.24, "Pt 5d": 1.02}}, "structure": {"origin_choice": 2, "cell": {"a": 4.582, "b": 5.382, "c": 4.675}, "sites": [["Ni", "2a", 0.25, 0.25, 0.1643], ["Pt", "2b", 0.25, 0.75, 0.1609], ["Pt", "4e", 0.25, 0.0043, 0.6646]], "relaxed_in": "r²SCAN", "starting_structure": "a calculated one from the Alexandria database"}, "ground_state": {"method": "r²SCAN", "program": "our DFT code", "energy_above_hull_meV_per_atom": 93, "magnetic_order": "ferromagnetic"}, "notes_on_the_results": {"notes": ["Within 1.5 eV of the Fermi level the density of states, per eV and atom and averaged over about 0.1 eV, is highest (1.64) at −0.90 eV. Within 1.5 eV of the Fermi level it is lowest (0.28) at the upper end of that range.", "The remaining notes are on the crystal's structure and ground state.", "Another structure of this formula, one built by analogy with a form of CoPt₃, in space group R-3m, lies 89 meV per atom below the crystal."]}, "run_times": {"this_property": ["Our DFT code, r²SCAN single point with density of states (8 atoms, 448 k-points, 2,352-point k-mesh for the density of states, spin-polarised): 64 s on 16 vCPUs (AMD EPYC)."]}}